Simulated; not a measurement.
{"material": "amorphous Si₆₄H₃₆ at 1.839 g/cm³", "family": "covalent amorphous films", "design": {"base": "Si", "second": "H", "second_percent": 36, "third": null, "third_percent": 0, "fourth": null, "fourth_percent": 0, "packing": 86}, "nominal_atomic_percent": {"H": 36.0, "Si": 64.0}, "method": "Learned potentials (NEPs) cooled 6 melts of about 133 atoms (starting temperature 2100 to 2500 K) at 4.6 to 78 K/ps, at the design's density. Of several coolings of each, the amorphous one of lowest energy was annealed by the learned potential PET-MAD. The amorphous ones were 6 from NEP89. r²SCAN+rVV10 then relaxed each glass's atoms at 0 K. Springs hindered gas molecules from forming while it was hot, and where there is Si they also hinder any O from bonding to C or H. The density is an input. So fast a quench leaves far more dangling bonds than a real film has, and the composition may really crystallise or unmix. VASP then calculated the cells in r²SCAN+rVV10 at one k-point, without spin. A cell counts as relaxed if no force is over 0.15 eV/Å. A learned potential proposes how the ions follow a strain or a field, and directions in which it slides are pinned. That can leave one cell's modulus a fifth too high. The moduli are Voigt's averages, an upper bound. Neighbours are counted within 0.4 Å of the sum of their covalent radii but not across four-membered rings, and their means are over the atoms other than hydrogen. The mean bond length averages each kind of bond's median, and leaves out bonds to hydrogen. The formation energy is from the elements' crystals and molecules, whose runs had their own cutoff and k-meshes, with no correction. The electrons' responses are plain r²SCAN's. The spectrum is of independent electrons on a finer mesh, with the empty bands raised by HSE06's shift. The index is at 633 nm, from ε∞ in a finite field, with that spectrum's dispersion. A defect's absorption can pull a cell's index below √ε∞.", "check_against_measurements": {"summary": "Against measurements on deposited films, at their measured densities, this method's mean error, and its root-mean-square error in a change, were: Young's modulus 15% high and 31% (9 cases, and 4 with no value); index 31% high and 76% (10 cases, and 7 with no value); dielectric constant κ 4% low and 23% (13 cases, and 1 with no value). Over amorphous materials of all sorts, they were 1% high and 2% for 50 bond lengths, and 1% high and 13% for 53 coordination numbers. The index did no better than predicting no change. No formation energy or thermal conductivity was compared.", "properties": {"Young's modulus": {"bar": "missed, with an error in a change of 31%, against a bar of 22% and 143% for predicting no change", "least_change_taken_as_resolved": "37%"}, "dielectric constant κ": {"bar": "missed, with an error in a change of 23%, against a bar of 15% and 40% for predicting no change", "least_change_taken_as_resolved": "27%"}, "mean bond length": {"bar": "missed, with an error in a change of 2.7% among films, against a bar of 2% and 22% for predicting no change", "least_change_taken_as_resolved": "4%"}, "mean coordination number": {"bar": "missed, with an error in a change of 13% (15% among films), against a bar of 10% and 69% for predicting no change", "least_change_taken_as_resolved": "17%"}}, "failed": {"refractive index": "an error in a change of 76%, against a bar of 3.5% and 18% for predicting no change"}}, "density_g_per_cm3": {"mean": 1.839, "standard_error": 0.0, "cells": 6}, "youngs_modulus_gpa": {"mean": 53.061, "standard_error": 1.375, "cells": 6}, "refractive_index": {"mean": 3.157, "standard_error": 0.042, "cells": 3}, "static_dielectric_constant": {"mean": 9.117, "standard_error": 0.293, "cells": 3}, "mean_coordination": {"mean": 4.0, "standard_error": 0.003, "cells": 6}, "mean_bond_length_angstrom": {"mean": 2.344, "standard_error": 0.002, "cells": 6}, "formation_energy_ev_per_atom": {"mean": 0.175, "standard_error": 0.005, "cells": 6}, "pressure_gpa": {"mean": 0.699, "standard_error": 0.124, "cells": 6}, "reuss_lower_bound_on_youngs_modulus_gpa": 46.28, "neighbours": {"H": {"Si": {"number": 1.007, "median_distance_angstrom": 1.493}}, "Si": {"H": {"number": 0.566, "median_distance_angstrom": 1.493}, "Si": {"number": 3.434, "median_distance_angstrom": 2.344}}}, "notes_on_the_results": {"remarks": ["Cell 4 gave no response to a field. Its gap in r²SCAN is under 0.25 eV, which is too narrow for a finite field.", "HSE06's highest filled and lowest empty levels at Γ, which may be a defect's, lie 0.95, 1.27, 1.72, 0.39 eV apart in the cells. It puts the six levels on each side of the gap 0.43 eV further apart, on average, than r²SCAN does.", "The cells' own indices are 3.085, 3.233, 3.153.", "These cells' mean spectrum absorbs at the index's wavelength (α is about 40,000 cm⁻¹), so that figure is the real part."]}, "run_times": ["melt and quenches on learned NEPs in LAMMPS, and an anneal on PET-MAD-S 1.6, 6 runs (133 to 134 atoms): 4,980 to 7,596 s each on 4 vCPUs (AMD EPYC).", "r²SCAN+rVV10 relaxation in VASP, 6 runs (133 to 134 atoms): 266 to 531 s each on 16 vCPUs (AMD EPYC, Intel Xeon).", "r²SCAN response to a field in VASP, 3 runs (133 to 134 atoms): 1,131 to 1,283 s each on 16 vCPUs (AMD EPYC).", "r²SCAN+rVV10 force constants in VASP, 3 runs (133 to 134 atoms): 343 to 881 s each on 16 vCPUs (AMD EPYC, Intel Xeon).", "r²SCAN+rVV10 elastic constants in VASP, 6 runs (133 to 134 atoms): 527 to 1,248 s each on 16 vCPUs (AMD EPYC, Intel Xeon).", "HSE06 levels in VASP, 4 runs (133 to 134 atoms): 91 to 101 s each on 16 vCPUs (AMD EPYC, Intel Xeon).", "r²SCAN optical spectrum in VASP, 4 runs (133 to 134 atoms): 318 to 382 s each on 16 vCPUs (AMD EPYC, Intel Xeon).", "r²SCAN response to a field in VASP, with no result: 62 s on 16 vCPUs (AMD EPYC)."]}